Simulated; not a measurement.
{"film": "RhSi", "face": "MnP-type RhSi(011)", "precursor": "RhCl3", "co_reactants": ["SiH2I2"], "about": "A calculated cycle of thermal atomic layer deposition (ALD), in growth on one face of the film itself, so it says nothing of nucleation on another material. Its values are calculated, and use a measurement only where they say so. The precursor and the process may never have been tried, and volatility wasn't calculated. * marks an adsorbed species, (g) a gas and (s) a solid. Formulas show which atoms are joined, and no multiple bonds.", "caveat": "In rev-vdW-DF2's tests of this slab with Cl, CO and an adatom, a finer k-mesh than the energies' moved an energy of adsorption by up to 0.02 eV (1.2%), and more held layers by 0.05 eV (3.8%), where the percentages are of those energies' mean size. The film is taken to be this form of the crystal, though it may grow in another, or be amorphous.", "series": ["Thermal ALD on MnP-type RhSi(011) with SiH2I2, in which the metal's precursor changes", "Thermal ALD on MnP-type RhSi(011) from RhCl3, in which the co-reactant changes", "Thermal ALD from RhCl3 and SiH2I2, in which the film or its face changes"], "conditions": "RhCl3 at 10 Pa for 2 s, then SiH2I2 at 100 Pa for 10 s, each followed by 5 s in vacuum. Single RhCl3 units are in equilibrium with larger molecules, which are taken to land as such units with no barrier.", "method": {"slab": "The slab was cut from the crystal at rev-vdW-DF2's lattice (a = 5.570, b = 3.107, c = 6.393 Å), and is 7.0 Å thick, with its lowest 50% of atoms held and Si outermost. In rev-vdW-DF2 it had the lowest surface energy of 38 endings of 9 low-index faces that aren't polar, each in its smallest cell, at chemical potentials midway between those of the film's equilibria with its two neighbouring solids.", "dft": "Plane-wave PAW DFT in our DFT code. Each adsorbed fragment and each step was calculated alone on a slab about 11 to 14 Å wide. Learned potentials proposed poses and paths, and rev-vdW-DF2 gave the structures and the adsorbates' harmonic vibrations. r²SCAN+rVV10, optB88-vdW and RPBE are single points on those. optB88-vdW is close kin to rev-vdW-DF2, so their agreement shows little. RPBE has no dispersion, and can leave a molecule unbound on those structures, which acts as a false barrier to its landing, so its kinetics means little for bulky precursors.", "network": "The steps were listed by rule: the loss of each ligand, the scissions of small fragments, chosen transfers of H and of ligands, and the ways to volatile products. A step outside that list may be faster. A metal complex or silane that any of our cycles doses is taken only in the pose in which it lands, even where a step makes it on the face. Some have a form that is lower by 0.2 to about 2 eV, so such a step can be far too slow.", "rates": "Harmonic transition-state theory, on the adsorbates' own modes less a saddle's lowest, with those under 50 cm⁻¹ raised to that, and ideal gases with their full entropy. There's no tunnelling, and equivalent paths count once. Diffusion and a molecule's landing in its adsorbed state are assumed to have no barrier. An atom joins or leaves a solid, with no barrier, as a bare adatom. On a flat face a lone one usually lies well above the solid, so the last ligand may leave more easily at a real step or island. A metal atom can also do so with one of the face's O, as at a kink, and in a further run with one halogen. Either can give etching, which may or may not be real. Where DFT's layers of a compound film's own elements, or of Al or Zn, gather into islands, atoms also pass straight between those and the solids, which can speed etching as well as growth, though a step's values are a lone adatom's. Other atoms first have to leave theirs.", "simulation": "Our own mean-field rate equations, with 15 sites a nm² and nothing fitted to measurements, ran from the clean face for up to 100 cycles. Residues can go on building up for thousands, so even a growth that isn't marked as still changing may later fall, or stop. By-products never return, one with a metal, Si or B but no C or H leaves no faster than its vapour pressure in that functional allows (where it isn't also a reactant, and the calculated solids and 100 Pa of O2 can make it up; RPBE's is often many powers of ten above the others', and can give false etching), and the face keeps its structure. In a cycle, residues stay on top and block the face, and a solid that their chemical potentials favour is only noted. The precursor was also run by itself, on the steps that all its cycles on this face share, and once more with its metal's carbides, nitrides, oxides and phosphides free to grow and one atomic layer of the film within reach. Any carbon of its own can also become graphite, with no barrier, in a third such run, and in no other. In those three its own O, and its N except on a nitride, are crowded as its other fragments are. No other solid has a surface of its own, so the model can miss the growth of an oxide that ends a real window. The cycles ended sooner only where they repeated exactly, or were very slow to integrate. Any others are marked as still changing if their deposit varied by over 5% plus 0.005 atoms a nm² in the last 30, unless they swing. A swing's mean can depend on the time steps. The metal and each calculated compound of the film's two elements can grow, with no barrier to nucleation or to mixing, though a bare metal atom reaches a compound only through its pure solid, and one atomic layer of the earlier film can react in each cycle, or in the whole of a reactant's run by itself. Many windows rest on that depth. Si or B that nothing takes up stays adsorbed, so its dose limits itself by assumption. Bare foreign adatoms that are under 1e-20 a site name no solid, unless the face also holds islands of them, or bare carbon chains.", "crowding": "A fragment's binding weakens as in DFT's layers of it, or of one with the same two or more atoms other than H, and steeply beyond the densest, which a small cell can make too sharp for a large ligand. Any other, and NH3, is raised by the layer's spreading pressure times its van der Waals footprint, and if it's volatile by at most its binding. Any attraction in DFT's layers is left out, unless single atoms gather into islands. A gas with a calculated vapour pressure counts as volatile above 1e-4 Pa, a sharp switch that can itself start or stop the growth. Only this cycle's own layers lend their curves, so another cycle on this face may crowd the same fragment differently. A molecule that may lie on top of the layer takes almost no room, so one that evaporates slowly can pile up past a layer. A metal complex's saddle is raised as its reactants are, and any other by the mean of its two sides. There are no hydrogen bonds between unlike species, so NH3 and H2O are hindered too much. In 5678 of our rev-vdW-DF2 calculations of a fragment or a saddle in a layer of another, made after this rule was chosen, the mean rise was 0.52 eV, and 0.80 eV by this rule, whose mean error was 0.50 eV (77% of the rises' mean size). 40% of those layers were of O, CO, Cl or F, and 75% on pure metals. A full layer can jam, since a step's products need their whole size in it, which can give a false lack of growth. Growth can be very sensitive to those sizes: making one residue 7% smaller cut one cycle's a hundredfold, and giving fragments that differ only in H their own sizes, in place of one, moved some onsets by over 200 K, in several functionals alike. The model also assumes that H crowds only H, that bare metal atoms crowd only each other, that a co-reactant's own O, N, halogen, Si, B, Al or Zn species crowd only each other (but for O beside a halide or oxide precursor), and that all the rest crowd each other. In DFT's layers those groups do crowd each other. The assumption stands in for a real layer's defects and for reactions on top of it, so the groups' amounts can add up to more than a real face holds. One further run has a single group."}, "checks_against_measurements": ["This model missed our pass mark against published processes (70% of each outcome right, and temperatures within 50 K, better than guessing their median and 75% in order). So did an earlier version, whose cases guided its changes. It ran at its own doses, on flat faces, and is fitted to no case, but wasn't built blind to any. Growth counted, self-limited or not, at any temperature that the paper tried, unless one foreign solid stayed favoured. The figures are rev-vdW-DF2's. Its new cases are too few for a pass. Of 6 processes that grew the metal, it grew it in 3, but all of those are just old cases with one more dose. In 6 that grew an oxide or a nitride, it grew no metal, but nothing else either. For 7 precursors, its temperatures of decomposition were a mean 219 K from the published ones (42% of the absolute temperature; +162 K with its sign), or 120 K (23%; +40 K) if their carbon can become graphite, against 85 K for guessing their median. Many of the published ones are only upper bounds, and one is disputed. On the old cases, which are no test of the changes, it grew the metal in 19 of the 24 that did (RPBE in 4, and rev-vdW-DF2 in 2 if every adsorbate crowds every other), and wrongly in 3 of the 11 that didn't. It was off by 78 K (16%; +58 K) in 18 lowest reported temperatures of growth, against 47 K for guessing, and by 267 K (50%; +255 K) in 8 of decomposition, or 126 K (24%; +37 K) with graphite, against 86 K. Temperatures outside 50 to 650 °C count as those ends, and without graphite 9 of the 15 precursors didn't decompose below 650 °C. Most of the processes that grew the metal burn the ligands of Ru, Rh or Ir, and none confirms the model's growth from a chloride, or of a silicide or an aluminide.", "Against the tabulated enthalpies of 26 whole reactions of 12 precursors (halides, carbonyls and RuO₄), for each molecule of precursor, the mean absolute error was 1.57 eV (47% of the mean size) in rev-vdW-DF2, 1.59 (47%) in r²SCAN+rVV10, 1.94 (57%) in optB88-vdW and 1.76 (52%) in RPBE. Every one was too far uphill in every method, so the methods' spread doesn't show this error. VASP repeated three of them in all but RPBE, and was a further 0.05 to 0.36 eV uphill (2% to 13% of the error). In rev-vdW-DF2, 93 differences between them of over 0.3 eV (5.1 on average) were 15% off, and 95% had the right sign. So rev-vdW-DF2 missed our pass mark (0.5 eV and 15%). For 3 that burn two precursors' ligands, the mean absolute error was 5.53 eV (8.9% of the mean size) in rev-vdW-DF2, 4.46 (7.1%) in r²SCAN+rVV10, 5.67 (9.1%) in optB88-vdW and 4.88 (7.8%) in RPBE. So rev-vdW-DF2 missed our pass mark (the same).", "Against 15 barriers of small molecules on Ru, Rh, Ir and NiAl, derived from measurements (three are those of functionals that match molecular beams, one of them RPBE), the mean absolute error was 0.41 eV (46% of the mean size) in rev-vdW-DF2, 0.50 (55%) in r²SCAN+rVV10, 0.35 (39%) in optB88-vdW and 0.16 (18%) in RPBE. On average rev-vdW-DF2 put the 7 from the gas 0.56 eV (77%) too low, the 5 splittings on the surface 0.29 eV (31%) too low and the 3 recombinations 0.28 eV (22%) too high. In rev-vdW-DF2, 29 differences between them of over 0.2 eV (0.87 on average) were 58% off, and 86% had the right sign. So rev-vdW-DF2 missed our pass mark (0.2 eV and 25%, with differences under 50% off and 85% right in sign). RPBE met it. Trends between faces are barely tested. No measured case had a halogen, a precursor or a large ligand, or was on Mo or a silicide.", "Against 9 binding energies of H, O and small molecules on Ru, Rh and Ir, derived from measurements, the mean absolute error was 0.33 eV (29% of the mean size) in rev-vdW-DF2, 0.49 (43%) in r²SCAN+rVV10, 0.33 (29%) in optB88-vdW and 0.29 (25%) in RPBE. In rev-vdW-DF2, all of them were too strong. RPBE's error is mostly that of NH₃ and two alkanes, which it binds too weakly or not at all. In rev-vdW-DF2, 7 differences between them of over 0.2 eV (0.61 on average) were 25% off, and 100% had the right sign. So rev-vdW-DF2 missed our pass mark (0.2 eV and 25%, with differences under 50% off and 85% right in sign). Trends between faces are barely tested. No measured case had a halogen, a precursor or a large ligand, or was on Mo or a compound."], "this_network": {"fragments": 46, "steps": {"with a saddle": 49, "with no saddle on their lowest proposed path": 8, "with an estimated top": 5, "dropped, since a fragment of theirs falls apart by itself": 4}, "layers": 8}, "how_steps_are_given": "Each functional's list is the reaction energy and the barrier (electronic, in eV), and log10 of the rate constant per second at 200, 300 and 400 °C. All are for the bare face, and count from reactants that lie apart, so crowding changes them. A rate is the constant times each reactant's coverage, and a landing's is for one site at its dose's pressure. The bonds and the prefactor are rev-vdW-DF2's, and the prefactor goes with the electronic barrier at 300 °C. The lists of fastest steps rank only scissions, chosen transfers and desorption, and not additions or most other reverse steps, which may be faster.", "cycle": {"simulation": "rev-vdW-DF2's at 150 °C", "outcome": "unlimited growth, off the film's composition", "its last cycle's balance for each Rh atom, to two figures, without traces but with side reactions, which an endless supply of gas can make huge": "0.5 [RhCl3]2(g) → Rh(s) + 1.5 Cl2(g)", "doubt": "For its gases to leave at 150 °C, the model's crowding has to weaken their binding: Cl2's by at least 3.0 eV. On a real face they may stay, or react in another way.", "route": "One closed route along that cycle's net flows, for one unit of Rh. Others run beside it, so its net reaction needn't be the balance. On balance this route takes up no SiH2I2.", "net": {"reaction": "1/2 [RhCl3]2(g) → Rh(s) + 3/2 Cl2(g)", "electronic energy, and free energy at 200, 300 and 400 °C with each gas at 1 bar, in eV": {"rev-vdW-DF2": [0.88, 0.34, 0.24, 0.14], "r²SCAN+rVV10": [1.26, 0.71, 0.61, 0.51], "optB88-vdW": [1.01, 0.47, 0.37, 0.27], "RPBE": [1.12, 0.58, 0.48, 0.37]}, "agreement": "The functionals agree on the sign at 300 °C, where they differ by up to 0.37 eV, or 87% of its mean size.", "by_other_methods": {"about": "Enthalpy at 298 K, partly from measurement. The gases and the solid's free atoms are in each method, in Gaussians, with rev-vdW-DF2's vibrations. The atoms condense by their elements' measured enthalpies of sublimation (CRC Handbook, 2000), and a compound forms from its elements in rev-vdW-DF2. It has no spin–orbit coupling, whose lowering of a heavy atom would put deposition further downhill. No rate or simulation uses it. Against the tabulated enthalpies of 12 reductions of gaseous halides and oxides by H₂, the mean absolute error was 0.46 eV (20% of the mean size) in ωB97M-V, 0.55 (23%) in ωB97M(2) and 0.35 (15%) in CCSD(T). So ωB97M-V missed our pass mark (0.5 eV and 15%). On the 26 reactions by which the slabs' methods were checked, the mean absolute error was 0.72 eV (21% of the mean size) in ωB97M-V, 0.85 (25%) in ωB97M(2) and 0.32 (9.4%) in CCSD(T). On the 3 that burn ligands, the mean absolute error was 1.68 eV (2.7% of the mean size) in ωB97M-V, 1.68 (2.7%) in ωB97M(2) and 0.32 (2.1%) in CCSD(T) (on the 1 that gave a value). No scored case had Rh or Ir.", "enthalpy_at_25_°C_eV": {"CCSD(T)": 0.45, "ωB97M-V": 0.31, "ωB97M(2)": 0.72}}}, "doses": [{"dose": "RhCl3", "sum": "1/2 [RhCl3]2(g) → Rh(s) + 3/2 Cl2(g)", "steps": [{"step": "[RhCl3]2(g) → 2 RhCl3*", "times": "1/2", "rev-vdW-DF2": [-7.67, 0.0, 3.6, 3.5, 3.3], "r²SCAN+rVV10": [-7.98, 0.0, 3.6, 3.5, 3.4], "optB88-vdW": [-7.77, 0.0, 3.6, 3.5, 3.3], "RPBE": [-5.51, 0.0, 2.7, 0.6, -0.9]}, {"step": "RhCl3* → RhCl2* + Cl*, with no saddle by assumption", "note": "Many starts of RhCl3* fell apart as they relaxed on the learned potential PET-MAD, so the simulation lets it split and rejoin with no saddle, beside any path that has one. DFT didn't test that.", "reaction_energy_eV": {"rev-vdW-DF2": -0.86, "r²SCAN+rVV10": -0.88, "optB88-vdW": -0.82, "RPBE": -0.81}}, {"step": "RhCl2* → RhCl* + Cl*", "note": "Its lowest proposed path had no saddle. Any further barrier is the height of a pose on that path over the lowest one.", "rev-vdW-DF2": [-0.42, 0.0, 13.0, 13.1, 13.1], "r²SCAN+rVV10": [-0.45, 0.0, 13.0, 13.1, 13.1], "optB88-vdW": [-0.46, 0.0, 13.0, 13.1, 13.1], "RPBE": [-0.67, 0.0, 13.0, 13.1, 13.1], "log10_prefactor": 13.1}, {"step": "RhCl* → Rh* + Cl*", "rev-vdW-DF2": [0.05, 0.26, 9.7, 10.2, 10.5], "r²SCAN+rVV10": [0.08, 0.34, 8.9, 9.5, 10.0], "optB88-vdW": [0.02, 0.26, 9.7, 10.2, 10.5], "RPBE": [-0.12, 0.24, 10.0, 10.4, 10.7], "bonds_at_the_saddle": "Rh–Cl 2.38 Å", "log10_prefactor": 12.5}, {"step": "2 Cl* → Cl2(g)", "times": "3/2", "note": "No minimum was found for Cl2*, whose pieces stand for it.", "rev-vdW-DF2": [4.43, 4.43, -31.4, -23.3, -17.6], "r²SCAN+rVV10": [4.84, 4.84, -35.8, -26.9, -20.7], "optB88-vdW": [4.54, 4.54, -32.5, -24.2, -18.4], "RPBE": [4.0, 4.0, -26.8, -19.5, -14.4], "log10_prefactor": 15.7}, {"step": "Rh* → Rh(s)", "reaction_energy_eV": {"rev-vdW-DF2": -0.7, "r²SCAN+rVV10": -0.77, "optB88-vdW": -0.65, "RPBE": -0.54}}]}]}, "competing_reactions": {"fastest_steps_of_each_reactant_and_ligand": {"RhCl3*": [{"step": "RhCl3* → RhCl2* + Cl*, with no saddle by assumption", "values": "as above"}, {"step": "RhCl3* + Si* → RhCl2* + SiCl*", "rev-vdW-DF2": [-0.52, 0.21, 10.5, 10.9, 11.2], "r²SCAN+rVV10": [-0.53, 0.28, 9.8, 10.3, 10.6], "optB88-vdW": [-0.44, 0.24, 10.1, 10.6, 10.9], "RPBE": [-0.53, 0.28, 9.8, 10.3, 10.6], "bonds_at_the_saddle": "Rh–Cl 2.43 Å, Cl–Si 2.49 Å", "log10_prefactor": 12.7}, {"step": "RhCl3* → RhCl2* + Cl*", "rev-vdW-DF2": [-0.86, 8.8, 9.5, 10.1], "r²SCAN+rVV10": [-0.88, 0.46, 8.0, 8.9, 9.5], "optB88-vdW": [-0.82, 0.39, 8.7, 9.5, 10.0], "RPBE": [-0.81, 0.5, 7.6, 8.5, 9.2], "bonds_at_the_saddle": "Rh–Cl 4.15 Å", "log10_prefactor": 12.9}, {"step": "RhCl3* → RhCl3(g)", "rev-vdW-DF2": [4.79, 4.79, -32.0, -23.3, -17.2], "r²SCAN+rVV10": [4.97, 4.97, -33.8, -24.8, -18.5], "optB88-vdW": [4.83, 4.83, -32.4, -23.7, -17.5], "RPBE": [3.38, 3.38, -17.0, -10.9, -6.6], "log10_prefactor": 18.9}], "SiH2I2*": [{"step": "SiH2I2* → SiHI2* + H*", "rev-vdW-DF2": [-1.41, 0.04, 12.0, 12.1, 12.1], "r²SCAN+rVV10": [-1.56, 0.05, 11.9, 12.0, 12.1], "optB88-vdW": [-1.31, 0.07, 11.7, 11.9, 11.9], "RPBE": [-1.32, 0.0, 13.0, 12.9, 12.9], "bonds_at_the_saddle": "Si–H 1.56 Å", "log10_prefactor": 12.5}, {"step": "SiH2I2* → SiH2I2(g)", "rev-vdW-DF2": [0.77, 0.77, 9.0, 10.3, 11.2], "r²SCAN+rVV10": [0.83, 0.83, 8.4, 9.8, 10.8], "optB88-vdW": [0.83, 0.83, 8.4, 9.8, 10.8], "RPBE": [-0.29, 0.0, 13.0, 13.1, 13.1], "log10_prefactor": 17.1}, {"step": "SiH2I2* → SiH2I* + I*", "rev-vdW-DF2": [-1.65, 0.47, 7.8, 8.7, 9.3], "r²SCAN+rVV10": [-1.75, 0.56, 6.8, 7.9, 8.6], "optB88-vdW": [-1.5, 0.48, 7.6, 8.6, 9.2], "RPBE": [-1.39, 0.63, 6.1, 7.3, 8.1], "bonds_at_the_saddle": "Si–I 2.59 Å", "log10_prefactor": 12.8}]}, "the_precursor_alone": {"about": "One dose and purge of the precursor on the clean face at 400 °C, in rev-vdW-DF2's simulation.", "gases_given_off_less_taken_up_per_nm2": {"Cl2(g)": 55000, "RhCl3(g)": -16000, "[RhCl3]2(g)": -10000, "SiCl4(g)": 6.7, "Cl(g)": 0.13}, "left_on_each_nm2": {"Cl*": 9.2, "SiCl3*": 0.24, "Rh*": 0.094}, "doubt": "For its gases to leave at 400 °C, the model's crowding has to weaken their binding: Cl2's by at least 2.2 eV. On a real face they may stay, or react in another way.", "one_of_its_routes": "RhCl3(g) → Rh(s) + 3/2 Cl2(g)", "steps": [{"step": "RhCl3(g) → RhCl3*", "rev-vdW-DF2": [-4.79, 0.0, 0.6, 2.3, 3.3], "r²SCAN+rVV10": [-4.97, 0.0, 0.4, 2.1, 3.2], "optB88-vdW": [-4.83, 0.0, 0.7, 2.3, 3.3], "RPBE": [-3.38, 0.0, 3.7, 3.7, 3.7]}, {"step": "RhCl3* → RhCl2* + Cl*, with no saddle by assumption", "values": "as above"}, {"step": "RhCl2* → RhCl* + Cl*", "values": "as above"}, {"step": "RhCl* → Rh* + Cl*", "values": "as above"}, {"step": "2 Cl* → Cl2(g)", "times": "3/2", "values": "as above"}, {"step": "Rh* → Rh(s)", "values": "as above"}]}, "by_thermodynamics": {"about": "Each reactant's most favourable overall reaction by itself or with the film, whatever its rate, among the calculated solids and this network's gases, by rev-vdW-DF2's free energy at 300 °C.", "RhCl3": {"reaction": "27/4 RhSi(s) + [RhCl3]2(g) → 7/4 Rh5Si3(s) + 3/2 SiCl4(g)", "electronic energy, and free energy at 200, 300 and 400 °C with each gas at 1 bar, in eV": {"rev-vdW-DF2": [-7.29, -7.53, -7.58, -7.62], "r²SCAN+rVV10": [-7.41, -7.65, -7.7, -7.74], "optB88-vdW": [-7.13, -7.37, -7.42, -7.46], "RPBE": [-6.87, -7.11, -7.16, -7.2]}, "agreement": "The functionals agree on the sign at 300 °C, where they differ by up to 0.54 eV, or 7% of its mean size."}, "SiH2I2": {"reaction": "3/2 RhSi(s) + SiH2I2(g) → 1/2 Rh3Si4(s) + 1/2 SiI4(g) + H2(g)", "electronic energy, and free energy at 200, 300 and 400 °C with each gas at 1 bar, in eV": {"rev-vdW-DF2": [-0.13, -0.3, -0.33, -0.36], "r²SCAN+rVV10": [-0.1, -0.28, -0.31, -0.34], "optB88-vdW": [-0.08, -0.25, -0.28, -0.31], "RPBE": [0.03, -0.14, -0.17, -0.2]}, "agreement": "The functionals agree on the sign at 300 °C, where they differ by up to 0.16 eV, or 59% of its mean size."}}, "decomposition_in_the_gas": {"method": "Single points in Gaussian bases in our DFT code, on PBE0-D3(BJ) structures, for the single steps that a search with the learned potential OrbMol-v2 found likeliest. Saddles have transition-state theory's rates, and bonds that break without one a ceiling, from rejoining at every collision. The rates are for 10 Pa of the vapour in 100 Pa of N2, and are forward ones alone, so less is lost where the products rejoin. Surfaces, chains and routes of several steps aren't counted, and can be far faster. Against 5 measured rates of silanes' and aluminium alkyls' eliminations at high pressure, the rates were off by a mean factor of 18.1 in ωB97M-V, 19.8 in PBE0-D3(BJ) and 86.0 in r²SCAN-D4. As free-energy barriers, in ωB97M-V, 8 differences between them of over 0.2 eV (0.68 on average) were 29% off, and 100% had the right sign. So ωB97M-V missed our pass mark (tenfold, with differences under 50% off and 85% right in sign). No transition metal's rate was checked, nor the slowing at low pressure. These rates aren't in the simulation.", "RhCl3": {"fastest_at_400_°C": "RhCl3 → RhCl2 + Cl", "doubts": ["These are the rates of the route through single RhCl3 alone, and neither the vapour's rate nor a ceiling on it: at 300 °C it's mostly oligomers, which may decompose far faster by themselves.", "Some of these results are doubtful; see the notes after them."], "log10 of the calculated channels' forward rate per second at 200, 300 and 400 °C": {"ωB97M-V": [-12.2, -7.0, -3.5], "PBE0-D3(BJ)": [-12.3, -7.2, -3.6], "r²SCAN-D4": [-15.4, -9.7, -5.8], "ωB97M(2)": [-15.4, -9.7, -5.7], "CCSD(T)": [-13.5, -8.1, -4.4]}, "notes_on_the_results": {"doubts": ["The splitting of Rh2Cl6 isn't counted as decomposition. In ωB97M-V, under 0.1% of the formula units in 10 Pa are single RhCl3 at 100 °C, and 17.1% at 400 °C. The total lacks their reactions with each other, and the oligomers' own channels.", "The fastest channel, RhCl3 → RhCl2 + Cl, needs a change of spin, so its real rate may be lower by many powers of ten."]}}, "SiH2I2": {"fastest_at_400_°C": "SiH2I2 → SiHI + HI", "log10 of the calculated channels' forward rate per second at 200, 300 and 400 °C": {"ωB97M-V": [-13.2, -8.7, -5.7], "PBE0-D3(BJ)": [-14.2, -9.5, -6.2], "r²SCAN-D4": [-14.1, -9.3, -6.1], "ωB97M(2)": [-13.8, -9.3, -6.1], "CCSD(T)": [-13.5, -9.0, -5.8]}}}}, "simulated_growth": {"about": "Simulated every 25 °C. Growth is the metal's atoms a nm² in the last cycle, and counts from 0.15. It's unlimited, as in chemical vapour deposition, if it's over 30 or if a dose of the precursor by itself still deposits over a quarter as much after 200 to 1,900 s of it, on the shared steps, which lack any traps or routes that this cycle's add. That deposit may then still be changing, by tenfold or more. What one reactant deposits otherwise is named at about that share, and etching is a net loss of the metal. Such rates assume an endless supply of gas. Self-limited growth needn't be saturated, since the cycle may clear the residues that stop a reactant by itself. A window is where growth is self-limited, the metal's share of the deposit is within 9 at.% of the film's, the precursor doesn't go on depositing with its residues, and no foreign solid is named. One is named only if it's favoured at the end of every dose (in unlimited growth, of the precursor's), among the elements and the incomplete set of compounds, nearly all binary, that were calculated. The face also has to hold over one atom a nm² of each of its foreign elements, even if only in whole ligands, so a solid may be favoured within a window too. Of several, the one that gains most for each of its atoms is named, though another may be more stable. All four functionals put every checked deposition from a halide, a carbonyl or RuO4 too far uphill, by about half of its enthalpy's mean size, so a lack of growth, or etching, may be false even where they agree.", "doubt": "Any metal from the precursor by itself grows at this compound face's rates, though it would soon cover the face, so such growth may be false. In rev-vdW-DF2, if it is as volatile as RhI3, RhCl3's dose is over 10,000 times its vapour pressure at 50 to 575 °C, so it would probably just condense there. The model doesn't let it, so any growth there may be false. Near or below the simulated amounts of Cl*, DFT's layers rebuild the face or react, so their saturation is unsure, and a real face may go on reacting.", "rev-vdW-DF2": {"outcomes": {"50 to 125 °C": "no growth of RhSi", "150 to 650 °C": "unlimited growth, off the film's composition"}, "°C": [100, 150, 200, 250, 300, 350, 400], "Rh in a cycle": [0.017, 0.69, 16, 210, 1700, 9300, 37000], "Si in a cycle": [0, 0, 0, 0.16, 2.3, 10, 34], "Rh from the precursor alone": [0.013, 0.68, 16, 200, 1700, 9300, 37000], "earlier_cycles_that_did_grow_where_the_last_doesn't,_if_ten_or_more": {"125 °C": 11}, "at_125_°C_where_the_cycles_give_no_growth": {"left_on_each_nm2": {"Cl*": 10, "I*": 1.8, "RhI3*": 1.3, "RhI2*": 0.89}, "most_limiting_step": "2 Cl* → Cl2(g), in the dose and purge of RhCl3. Its barrier on the bare face is 4.43 eV. Made ten times faster both ways, it raises the growth a few cycles later from 0.11 to 0.48, the most of 4 tried that pile up no residue. Over the last 20 of 200 more cycles the mean growth is 0.48 with that haste, and 0.1 without."}}, "r²SCAN+rVV10": {"outcomes": {"50 to 200 °C": "no growth of RhSi", "225 to 650 °C": "unlimited growth, off the film's composition"}, "°C": [100, 150, 200, 250, 300, 350, 400], "Rh in a cycle": [0.0051, 0.0054, 0.1, 2.1, 26, 210, 1200], "Si in a cycle": [0, 0, 0, 0, 0.0069, 1.2, 6.7], "Rh from the precursor alone": [0, 0, 0.097, 2.1, 26, 210, 1200], "at_200_°C_where_the_cycles_give_no_growth": {"left_on_each_nm2": {"Cl*": 10, "RhI3*": 1.8, "I*": 1.6, "RhI2*": 0.51}, "most_limiting_step": "2 Cl* → Cl2(g), in the dose and purge of RhCl3. Its barrier on the bare face is 4.84 eV. Made ten times faster both ways, it raises the growth a few cycles later from 0.1 to 0.46, the most of 4 tried that pile up no residue. Over the last 20 of 200 more cycles the mean growth is 0.46 with that haste, and 0.1 without."}}, "optB88-vdW": {"outcomes": {"50 to 125 °C": "no growth of RhSi", "150 to 650 °C": "unlimited growth, off the film's composition"}, "°C": [100, 150, 200, 250, 300, 350, 400], "Rh in a cycle": [0.0069, 0.21, 5.5, 77, 690, 4300, 18000], "Si in a cycle": [0, 0, 0, 0.036, 2.0, 9.6, 33], "Rh from the precursor alone": [0, 0.2, 5.3, 77, 690, 4300, 18000], "at_125_°C_where_the_cycles_give_no_growth": {"left_on_each_nm2": {"Cl*": 10, "I*": 1.3, "RhI2*": 1.2, "RhI3*": 1.2}, "most_limiting_step": "2 Cl* → Cl2(g), in the dose and purge of RhCl3. Its barrier on the bare face is 4.54 eV. Made ten times faster both ways, it raises the growth a few cycles later from 0.032 to 0.14, the most of 12 tried that pile up no residue. Over the last 20 of 200 more cycles the mean growth is 0.13 with that haste, and 0.031 without."}}, "RPBE": {"outcomes": {"50 °C": "no growth of RhSi", "75 to 650 °C": "unlimited growth, off the film's composition"}, "°C": [100, 150, 200, 250, 300, 350, 400], "Rh in a cycle": [3.7, 89, 830, 3700, 10000, 19000, 28000], "Si in a cycle": [0, 0, 0, 0.039, 0.18, 0.56, 1.4], "Rh from the precursor alone": [3.7, 89, 830, 3700, 10000, 19000, 28000], "at_50_°C_where_the_cycles_give_no_growth": {"left_on_each_nm2": {"Cl*": 7.6, "SiCl3*": 1.5, "I*": 0.12}, "most_limiting_step": "2 Cl* → Cl2(g), in the dose and purge of RhCl3. Its barrier on the bare face is 4.00 eV. Made ten times faster both ways, it raises the growth a few cycles later from 0.056 to 0.23, the most of 2 tried that pile up no residue. Over the last 20 of 200 more cycles the mean growth is 0.23 with that haste, and 0.056 without."}}, "rev-vdW-DF2, if every adsorbate crowds every other": {"50 to 125 °C": "no growth of RhSi", "150 to 650 °C": "unlimited growth, off the film's composition"}, "rev-vdW-DF2, if a metal atom can join or leave the film with one halogen, as at a kink": {"50 to 75 °C": "no growth of RhSi", "100 to 650 °C": "unlimited growth, off the film's composition"}}, "one_simulated_cycle": {"about": "Cycle 100 of rev-vdW-DF2's simulation at 150 °C, on each nm². Only the largest amounts are given.", "doses": [{"dose": "RhCl3", "gases_given_off_less_taken_up": {"Cl2(g)": 1.0, "[RhCl3]2(g)": -0.34}, "left_after_its_purge": {"Cl*": 10, "I*": 2.1, "RhI3*": 1.1, "RhI2*": 0.97}, "change_in_solids": {"Rh(s)": 0.69}}, {"dose": "SiH2I2", "gases_given_off_less_taken_up": {"HCl(g)": 0.012, "SiH2I2(g)": -0.0073, "SiCl3I(g)": 0.0059}, "left_after_its_purge": {"Cl*": 10, "I*": 2.1, "RhI3*": 1.1, "RhI2*": 0.97}, "change_in_solids": {}}]}, "simulated_window_up_to_400_°C": {"rev-vdW-DF2": "none", "r²SCAN+rVV10": "none", "optB88-vdW": "none", "RPBE": "none", "agreement": "No functional has one.", "rev-vdW-DF2, if every adsorbate crowds every other": "none", "rev-vdW-DF2, if a metal atom can join or leave the film with one halogen, as at a kink": "none"}}